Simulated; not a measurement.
{"formula": "SrIn2P2", "space_group": "P6_3/mmc", "property": "band gap under pressure", "method": {"name": "r²SCAN+rVV10, from cells of slightly less and more volume with the shape and atoms relaxed, at 0 K", "program": "dft", "known_error": "In our tests of r²SCAN on nine mostly stiff crystals without moments, the gap's dE/d ln V was on average 1.0 eV from the measured one and its dE/dP 7 meV per GPa, though a soft crystal's error per GPa can be many times that."}, "caution": "The crystal's structure or ground state is in some doubt; see the notes after the results.", "values": {"gap_slope_with_pressure_meV_per_GPa": 98.3, "gap_slope_with_log_volume_eV": -5.81, "least_direct_gap_slope_with_log_volume_eV": -5.81, "hydrostatic_bulk_modulus_GPa": 59.1}, "structure": {"cell": {"a": 4.106, "c": 17.854}, "sites": [["Sr", "2a", 0, 0, 0], ["In", "4f", "1/3", "2/3", 0.1722], ["P", "4f", "1/3", "2/3", 0.6087]], "relaxed_in": "r²SCAN+rVV10", "starting_structure": "a measured one from the Crystallography Open Database"}, "ground_state": {"method": "r²SCAN+rVV10", "program": "dft", "energy_above_hull_meV_per_atom": 0, "band_gap_eV": 0.79, "magnetic_order": "none"}, "notes_on_the_results": {"notes": ["With 2% less and more volume (steps of 0.02 in ln V), and the shape and atoms relaxed, the pressure changes by +1.24 and −1.13 GPa, which is a bulk modulus of 59.1 GPa. Each 1% of volume changes a by 0.33% and c by 0.33%.", "The r²SCAN+rVV10 gap changes by +117 meV when squeezed and by −115 meV when stretched, so dE/d ln V is −5.81 eV and dE/dP is 98.3 meV per GPa.", "The gap stays direct, so the least direct gap has nearly the same slope.", "The remaining notes are on the crystal's structure and ground state.", "Learned potentials relaxed some other structures of this formula and put them higher, and DFT didn't calculate them, so one may still be lower.", "At its size, the gap in r²SCAN+rVV10 is typically 20 to 40% too narrow, by our tests, and can be under half the real one."]}, "run_times": {"this_property": ["r²SCAN+rVV10 relaxation in a fixed cell, 5 runs (10 atoms, 243 k-points): from 12 s (3 steps) to 29 s (4 steps) on 16 vCPUs (AMD EPYC), summing to 78 s.", "r²SCAN+rVV10 single point with band energies, 3 runs (10 atoms, 128 k-points, bands at 26 k-points): 8 s each on 4 vCPUs (AMD EPYC), summing to 24 s.", "Together these used 22 vCPU-minutes."]}}